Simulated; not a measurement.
{"formula": "CaSc2S4", "space_group": "Pnma", "property": "point defect", "of": {"defect": "interstitial H"}, "method": {"name": "HSE06 supercell at one k-point, with the atoms held where r²SCAN left them after a search in PBEsol, and corrected for its size", "program": "VASP 6.6.1, with our DFT code for the band gap and the permittivities, and pydefect 0.10.1 for the correction", "known_error": "Hydrogen's levels were 0.09 eV from measured ones on average in eight semiconductors."}, "notes": ["Charges from +1 to −1 were calculated, in a supercell of 84 atoms whose images lie 11.2 Å apart. There, at one mean-value k-point, away from Γ, VASP relaxed eleven defect structures with PBEsol, and then, with r²SCAN, the best at each charge that the defect held. A relaxation stops, often at its first step in the second functional, once it is predicted to gain under 4 meV more in the first or 8 meV in the second, and that gain is counted. One that runs out of steps may have up to 50 meV left. The size correction (after Kumagai and Oba) uses a static permittivity of 17.9 to 20.0 by axis.", "Only its likeliest places were calculated, so a lower one may have been missed. Only the nearest neighbours are listed, so longer bonds may be left out.", "The remaining notes are on the crystal's structure and ground state.", "The gap in r²SCAN is typically 20 to 30% too narrow, by our tests."], "values": {"host_band_gap_eV": 2.27, "stable_charges": [1, -1], "transition_levels": [{"charges": "+1/-1", "above_valence_band_eV": 1.86, "below_conduction_band_eV": 0.4}]}, "structure": {"cell": {"a": 11.541, "b": 3.735, "c": 13.491}, "sites": [["Ca", "4c", 0.2399, 0.25, 0.1668], ["Sc", "4c", 0.0574, 0.25, 0.3879], ["Sc", "4c", 0.0857, 0.25, 0.9033], ["S", "4c", 0.0916, 0.25, 0.5748], ["S", "4c", 0.298, 0.25, 0.831], ["S", "4c", 0.3747, 0.25, 0.533], ["S", "4c", 0.4668, 0.25, 0.285]], "relaxed_in": "r²SCAN", "starting_structure": "a measured one from the Crystallography Open Database"}, "ground_state": {"method": "r²SCAN", "program": "our DFT code", "energy_above_hull_meV_per_atom": 0, "magnetic_order": "none"}, "notes_on_the_results": {"notes": ["VASP then ran HSE06 on three of the defect's structures and on the perfect cell, with the atoms held. Those are the states that were stable in r²SCAN or might become so, and the hybrid hasn't tested any other charge. The valence-band top is the perfect cell's highest level, moved by r²SCAN's step from its k-point to the true top, and the gap of 2.3 eV is HSE06's by our DFT code.", "As the Fermi level rises through the gap, the defect's charge goes from +1 to −1. (+1/−1) lies 1.86 eV above the valence-band top and 0.40 eV below the conduction-band bottom. It takes more than one electron at once (negative U), and there the charge 0 lies 0.38 eV higher by a hydrogen-like estimate.", "Counting from the valence-band top, the study from r²SCAN's energies, in the same gap, has (+1/−1) at 1.79 eV.", "At a charge of +1, it has 1 S at 1.38 Å. At a charge of −1, it has 2 Sc at 1.93 Å."]}, "run_times": {"this_property": ["Our DFT code, r²SCAN single point (28 atoms, 20 k-points): 19 s on 4 vCPUs (Intel Xeon 6975P-C).", "Our DFT code, HSE06 single point with band energies (28 atoms, 24 k-points, bands at 2 k-points): 3.5 min on 32 vCPUs (AMD EPYC).", "Our DFT code, r²SCAN single point with band energies (28 atoms, 48 k-points, bands at 4 k-points): 11 s on 16 vCPUs (AMD EPYC).", "Our DFT code, r²SCAN DFPT Γ-point phonons, permittivity and Born charges with their ground state (28 atoms, 24 k-points, further k-points of its own for the field's response): 3.0 min on 16 vCPUs (AMD EPYC).", "pydefect, finite-size charge corrections, 13 runs: 2 to 3 s each on 4 vCPUs, summing to 27 s.", "Its runs, timed or not, include those on the perfect crystal, and the semilocal search for the defect's structures."]}}